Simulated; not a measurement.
{"formula": "Na4BiPu3S8", "space_group": "R-3m", "property": "relaxed structure and formation energy", "method": {"name": "r²SCAN", "program": "dft", "known_error": "On compounds of Pa to Cm in our tests, with or without rVV10, it missed over 50 measured formation enthalpies by 0.07 to 0.08 eV per atom and 147 volumes by 2.2% on average."}, "notes": ["A learned potential took the relaxation's first steps, and DFT finished it. No distortion of lower symmetry was looked for, except any that an order of spins or orbitals brings, so the crystal may be unstable against one.", "The values with spin–orbit coupling rest on a further run, with no atom moved and the spins started along c. All the others leave it out. With Pa to Cm we haven't tested the coupling's effect on the formation energy against measurement, and it can differ much between functionals and between programs.", "The hull is built from a list of measured and predicted phases of these elements, in the same method. Most of those were relaxed by a learned potential and then loosely by DFT, which in a few left the potential's cell as it was.", "In our tests the cohesive energies of Th to Cm missed by up to 1 eV per atom.", "Without spin–orbit coupling, which lowers free atoms of Tl, Pb, Bi and Po, the cohesive energy is too high.", "The density takes Pu's mass number as 244.", "A label such as Na1 counts that element's sites, in the structure's order.", "Our list of phases has no other structure of this formula, so none was compared.", "A partly filled 5f shell has several states in r²SCAN, and a calculation can end in one that is up to 0.1 eV per atom above the lowest, with another gap and another ranking of the magnetic orders.", "The moments on plutonium are the spins alone, without the orbital moment, which opposes the spin and is usually as large or larger. The real moments on plutonium, and their order, may be quite different, or they may vanish. With five 5f electrons plutonium's real moment is about 1 μB at most, and with six it is zero, so a larger spin here doesn't mean a larger real moment.", "Plutonium has no stable isotope, so this crystal is radioactive.", "Whether the band gap is direct is left open, since the calculated cell is nearly 4 copies of a smaller one, whose bands it folds together. r²SCAN puts the filled 5f levels of plutonium too high and the empty ones too low, so the real gap may be much wider than r²SCAN's.", "With spin–orbit coupling a gap in r²SCAN is usually too narrow, so it needn't be nearer the real one than the gap without.", "r²SCAN can choose the wrong magnetic order, or give one to a crystal that really has none."], "caution": "Some of these results are doubtful; see the notes after them.", "structure": {"cell": {"a": 8.166, "c": 19.848}, "sites": [["Na", "3a", 0, 0, 0], ["Na", "9e", 0.5, 0, 0], ["Bi", "3b", 0, 0, 0.5], ["Pu", "9d", 0.5, 0, 0.5], ["S", "6c", 0, 0, 0.2436], ["S", "18h", 0.1654, 0.8346, 0.0889]], "relaxed_in": "r²SCAN", "before_relaxation": {"source": "a calculated one from the Alexandria database", "space_group": "R-3m", "cell": {"a": 8.122, "c": 19.958}, "sites": [["Na", "3a", 0, 0, 0], ["Na", "9e", 0.5, 0, 0], ["Bi", "3b", 0, 0, 0.5], ["Pu", "9d", 0.5, 0, 0.5], ["S", "6c", 0, 0, 0.2411], ["S", "18h", 0.1638, 0.8362, 0.0898]]}}, "values": {"formation_energy_eV_per_atom": -1.681, "energy_above_hull_meV_per_atom": 0, "cohesive_energy_eV_per_atom": 4.18, "band_gap_eV": 0.89, "density_g_per_cm3": 5.61, "volume_Å3_per_atom": 23.88, "magnetic_order": "ferromagnetic", "kind_of_order_is_decided_in_this_method": false, "net_moment_μB_per_formula_unit": 15.0, "formation_energy_with_spin_orbit_eV_per_atom": -1.642, "band_gap_with_spin_orbit_eV": 0.73, "dimensions_of_bonding": 3, "is_polar": false, "nearest_neighbours_Å": {"Pu–S": 2.81, "Bi–S": 2.83, "Na–S": 2.93}, "neighbours": {"Na1": "6 S at 2.93 Å [NaS₆ octahedron]", "Na2": "6 S at 2.95 Å [NaS₆ octahedron]", "Bi": "6 S at 2.83 Å [BiS₆ octahedron, angles 87 to 93°]", "Pu": "6 S at 2.81 Å [PuS₆ octahedron, angles 87 to 93°]", "S1": "3 Pu at 2.81 Å and 3 Na at 2.95 Å", "S2": "2 Pu at 2.81 Å, 1 Bi at 2.83 Å and 3 Na (1 at 2.93 and 2 at 2.95 Å)"}, "lowest_mixture_of_other_formulas": [{"formula": "NaPuS2", "space_group": "R-3m", "share_of_atoms": 0.75, "formation_energy_eV_per_atom": -1.938, "structure_is_by_analogy": true}, {"formula": "NaBiS2", "space_group": "R-3m", "share_of_atoms": 0.25, "formation_energy_eV_per_atom": -0.878, "structure_is_from": "the Materials Project"}], "energy_above_that_mixture_meV_per_atom": -8}, "notes_on_the_results": {"notes": ["Through its 6 S, Na1 shares edges with 6 Na and 6 Pu, and corners with 6 Bi. Through its 6 S, Na2 shares edges with 6 Na, 2 Bi and 4 Pu, and corners with 6 Pu. Through its 6 S, Bi shares edges with 6 Na and 6 Pu, and corners with 6 Na. Through its 6 S, Pu shares edges with 6 Na, 2 Bi and 4 Pu, and corners with 6 Na.", "The formation energy is relative to bcc Na, rhombohedral Bi, distorted δ-Pu (not its usual form, antiferromagnetic in r²SCAN, unlike the real metal) and orthorhombic S₈.", "The magnetic order is undecided, since the lowest states are too close to rank with confidence.", "Spin–orbit coupling changes the gap by at most a third, and on average narrows the direct gaps by under a third of the least one, so the bands are taken not to be inverted by it."]}, "run_times": {"relaxation_and_ground_state": ["The learned potential PET-OMat, first guess at the structure, which DFT may not use (16 atoms): 10 s on 4 vCPUs (Intel Xeon).", "r²SCAN single point, 2 runs (16 atoms, spin-polarised): 38 s (3×3×3 k-mesh) and 40 s (4×4×4 k-mesh, light settings) on 4 vCPUs (Intel Xeon).", "r²SCAN single point, 10 runs (spin-polarised): from 15 s (32 atoms, 32 k-points, light settings) to 2.4 min (64 atoms, 16 k-points, light settings) on 16 vCPUs, summing to 9.7 min.", "r²SCAN relaxation (16 atoms, 4×4×4 k-mesh, spin-polarised, 6 steps): 52 s on 16 vCPUs (AMD EPYC).", "r²SCAN single point with band energies, 2 runs (16 atoms, 128 k-points, spin-polarised): 50 s (bands at 61 k-points) and 51 s (bands at 45 k-points) on 16 vCPUs.", "r²SCAN single point with band energies (16 atoms, 3×3×3 k-mesh, bands at 11 k-points, spin-polarised): 69 s on 4 vCPUs (Intel Xeon).", "r²SCAN+SOC single point with band energies, 2 runs (16 atoms, 3×3×3 k-mesh): 98 s (bands at 11 k-points) and 3.3 min (with a search for the band edges over many further k-points) on 16 vCPUs (AMD EPYC).", "Together these used 4.8 vCPU-hours."]}}